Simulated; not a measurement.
{"formula": "Sn6TeSe2S3", "space_group": "C2/m", "property": "plasma frequency and Fermi velocity", "method": {"name": "r²SCAN+rVV10", "program": "The DFT code and BoltzTraP2 26.3.1", "known_error": "In our tests on 28 metals, its plasma frequencies missed the measured ones by 13% in the median and were mostly too high, most of all in the magnets Fe and FeSn, at 1.7 and 2.6 times the measured."}, "notes": ["BoltzTraP2 interpolated the bands from 4057 irreducible k-points. The sums over the Fermi surface are at 300 K, without spin–orbit coupling. The plasma frequency is Drude's, unscreened. All electrons are taken to have one mean free path λ, which isn't calculated. Correlations that make electrons heavier are left out."], "caution": "Some of these results are doubtful; see the notes after them.", "structure": {"cell": {"a": 18.108, "b": 4.148, "c": 8.672, "beta": 99.57}, "sites": [["Sn", "4i", 0.1618, 0, 0.5805], ["Sn", "4i", 0.1778, 0, 0.0723], ["Sn", "4i", 0.5019, 0, 0.2712], ["Te", "2a", 0, 0, 0], ["Se", "4i", 0.3236, 0, 0.7163], ["S", "2c", 0, 0, 0.5], ["S", "4i", 0.3522, 0, 0.228]], "relaxed_in": "r²SCAN+rVV10", "starting_structure": "a calculated one from the Alexandria database"}, "values": {"plasma_frequency_eV": 0.84, "rms_fermi_velocity_1e5_m_per_s": 4.64, "resistivity_times_mean_free_path_1e-16_ohm_m2": 342, "lowest_plasma_frequency_eV": 0.69, "highest_plasma_frequency_eV": 0.95, "resistivity_times_mean_free_path_along_best_axis_1e-16_ohm_m2": 262, "resistivity_times_mean_free_path_along_worst_axis_1e-16_ohm_m2": 480}, "ground_state": {"method": "r²SCAN+rVV10", "program": "dft", "energy_above_hull_meV_per_atom": 65, "magnetic_order": "none"}, "notes_on_the_results": {"notes": ["The plasma frequency is 0.95 eV at 19° from [101], 0.85 along b and 0.69 at 20° from [10−1], with a root mean square of 0.84. On their own k-mesh, these sums have 0.033 states per eV and atom at the Fermi level.", "The resistivity times λ is 262 × 10⁻¹⁶ Ω m² at 23° from [101], 347 along b and 480 at 16° from [10−1], with a harmonic mean of 342.", "In this method it has few carriers, whose number rests on a slight overlap of the bands, so these figures are only rough.", "The remaining notes are on the crystal's structure and ground state.", "The ground state's bands, in r²SCAN+rVV10, touch or overlap only slightly, and that functional can close a real gap."]}, "run_times": {"this_property": ["r²SCAN+rVV10 single point with band energies, 11 runs (12 atoms, 160 k-points): from 13 s (bands at 80 k-points) to 92 s (bands at 1,352 k-points) on 16 vCPUs (AMD EPYC), summing to 8.3 min.", "BoltzTraP2, band interpolation and Boltzmann transport, 4 runs (12 atoms, 4 bands): from 4 s (80 irreducible k-points) to 11 s (1,352 irreducible k-points) on 4 vCPUs (AMD EPYC), summing to 24 s.", "BoltzTraP2, band interpolation and Boltzmann transport (12 atoms, 4 bands, 4,057 irreducible k-points): 37 s on 32 vCPUs (Intel Xeon).", "Together these used 2.6 vCPU-hours."]}}